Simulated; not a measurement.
{"formula": "ScAl3", "space_group": "Pm-3m", "property": "lattice thermal conductivity", "of": {"temperature_K": 300}, "method": {"name": "the phonons' Boltzmann equation with three-phonon, four-phonon and isotope scattering but none by electrons, and wave-like tunnelling between branches, on forces from r²SCAN", "program": "The DFT code, phono3py 4.13 and FourPhonon 1.3, with our own scripts for the force constants", "known_error": "In our test on six metals, against the lattice's part in published calculations that have the electrons' scattering, three came within 15% and three were about 2 to 4 times too high, and four carbides and nitrides that we checked for their high values were 4 to 9 times too high."}, "notes": ["The conductivity is a mean over directions, for the perfect lattice as it is at 0 K, whether or not that survives to this temperature.", "The force constants were fitted to the forces in 72 randomly displaced supercells, without the long-range forces of Born charges, which need a gap.", "In r²SCAN the crystal has no gap, or one of under 0.1 eV. Heat that electrons carry, which is most of a good metal's, is left out, and so is their scattering of phonons. In our test, InAs, InSb and black phosphorus, whose calculated gaps are under 0.1 eV, came within 13% of their measured conductivities. Cu, TiC and θ-TaN came within 15% of the lattice's part in published calculations that have that scattering, but W was 4 times as high. Al was about 2 to 3.5 times as high as published even without it. TiN, HfN, TaC and NbC, which were checked for their high values, were 4 to 9 times as high as published lattice parts.", "The strongest bonds set the cubic forces' share, which says little of a loosely held atom.", "The carriers' medians are weighted by the heat that each mode carries, and that of the free path needn't be the product of the other two. These medians follow whichever modes still carry the heat, so more scattering can raise them.", "Branches are counted from the lowest at each wavevector.", "The phonons' mesh has 3,375 wavevectors, and a listed mode's share of the heat is that of all its equivalent wavevectors together. The modes nearest Γ also stand for the longer waves that the mesh misses, so their shares, and those of the lowest frequencies, depend on the mesh. The four-phonon rates are sampled at random, so the lifetime and share of a mode that is scattered mostly that way can be far off.", "The grains' walls are taken to scatter every phonon.", "The heat capacity and the diffusivity too are the vibrations' alone.", "The supercells' electrons are smeared by 0.2 eV, which weakens any anomaly that comes from the Fermi surface.", "Wavevectors q are in the reciprocal axes of the conventional cell."], "caution": "The crystal's structure or ground state is in some doubt; see the notes after the results.", "structure": {"cell": {"a": 4.086}, "sites": [["Sc", "1a", 0, 0, 0], ["Al", "3c", 0, 0.5, 0.5]], "relaxed_in": "r²SCAN", "starting_structure": "a calculated one from the Materials Project"}, "values": {"conductivity_W_per_m_K": 34, "isotopically_pure_conductivity_W_per_m_K": 34, "conductivity_in_100_nm_grains_W_per_m_K": 23, "lattice_thermal_diffusivity_mm2_per_s": 16, "isochoric_heat_capacity_MJ_per_m3_K": 2.15, "heat_carriers": {"median_free_path_nm": 34, "median_speed_km_per_s": 3.6, "median_lifetime_ps": 10.0, "percent_of_heat_capacity_that_carries_half_the_heat": 9.0}, "frequency_below_which_heat_is_carried_cm-1": {"50%": 192, "90%": 270}, "percent_of_heat_by_frequency_cm-1": {"0 to 50": 8, "50 to 100": 7, "100 to 150": 12, "150 to 200": 28, "200 to 250": 28, "250 to 300": 12, "over 300": 4}, "percent_of_heat_by_branch": {"1": 16, "2": 15, "3": 29, "4": 8, "5": 12, "6": 7, "7 to 12": 13}, "modes_that_carry_the_most_heat": [{"branch": 3, "at": "q = (1/15, 0, 0)", "equivalent_wavevectors": 6, "frequency_cm-1": 43, "speed_km_per_s": 7.8, "lifetime_ps": 100, "percent_of_heat": 3.7}, {"branch": 1, "at": "q = (1/15, 1/15, 0)", "equivalent_wavevectors": 12, "frequency_cm-1": 38, "speed_km_per_s": 4.8, "lifetime_ps": 80, "percent_of_heat": 1.8}, {"branch": 3, "at": "q = (4/15, 2/15, 1/15)", "equivalent_wavevectors": 48, "frequency_cm-1": 185, "speed_km_per_s": 6.2, "lifetime_ps": 13, "percent_of_heat": 1.5}, {"branch": 3, "at": "q = (1/5, 2/15, 1/15)", "equivalent_wavevectors": 48, "frequency_cm-1": 156, "speed_km_per_s": 6.9, "lifetime_ps": 9.0, "percent_of_heat": 1.3}, {"branch": 3, "at": "q = (4/15, 1/5, 1/15)", "equivalent_wavevectors": 48, "frequency_cm-1": 203, "speed_km_per_s": 5.7, "lifetime_ps": 11, "percent_of_heat": 1.1}, {"branch": 3, "at": "q = (1/15, 1/15, 0)", "equivalent_wavevectors": 12, "frequency_cm-1": 62, "speed_km_per_s": 7.9, "lifetime_ps": 17, "percent_of_heat": 1.0}, {"branch": 3, "at": "q = (1/3, 2/15, 1/15)", "equivalent_wavevectors": 48, "frequency_cm-1": 211, "speed_km_per_s": 5.0, "lifetime_ps": 12, "percent_of_heat": 0.9}, {"branch": 3, "at": "q = (2/15, 1/15, 0)", "equivalent_wavevectors": 24, "frequency_cm-1": 96, "speed_km_per_s": 7.6, "lifetime_ps": 9.1, "percent_of_heat": 0.9}], "heat_capacity_weighted_anharmonic_linewidth_percent_of_frequency": 0.36, "cubic_forces_at_classical_thermal_displacements_percent_of_harmonic": 13, "four_phonon_percent_of_heat_carrying_phonons_scattering": 23, "tunnelling_percent_of_conductivity": 0}, "ground_state": {"method": "r²SCAN", "program": "dft", "energy_above_hull_meV_per_atom": 0, "magnetic_order": "none"}, "notes_on_the_results": {"notes": ["The conductivity would be 48% higher without four-phonon scattering, and 10% lower in the relaxation-time approximation. The rise without four-phonon scattering is more than those collisions' share suggests, partly since it rests on modes with little other scattering, which are sampled coarsely.", "Our own correction for the longest sound waves, which phono3py's mesh samples poorly, gives 4% of the conductivity.", "A separate calculation of its harmonic spectrum, by frozen waves, found no imaginary mode at its own wavevectors.", "The remaining notes are on the crystal's structure and ground state.", "Learned potentials relaxed some other structures of this formula and put them higher, and DFT didn't calculate them, so one may still be lower."]}, "run_times": {"this_property": ["Drawing of randomly displaced supercells: 1 s on 4 vCPUs (AMD EPYC).", "r²SCAN single point, 74 runs: from 4 s (16 atoms, 75 k-points) to 22 s (32 atoms, 80 k-points) on 16 vCPUs (AMD EPYC), summing to 12 min.", "r²SCAN single point, 2 runs (16 atoms, 4×4×4 k-mesh): 11 s each on 4 vCPUs (AMD EPYC).", "phono3py and FourPhonon, phonon Boltzmann transport with three-phonon scattering and randomly sampled four-phonon processes, after a fit of force constants to given forces (4 atoms, 3,375 three-phonon q-points): 71 s on 16 vCPUs (AMD EPYC).", "Together these used 3.4 vCPU-hours."]}}